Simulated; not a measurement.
{"formula": "SnO", "space_group": "Pmn2_1", "property": "point defect", "of": {"defect": "F on O's site"}, "method": {"name": "HSE06 supercell at one k-point, with the atoms held where r²SCAN+rVV10 left them after a search in PBEsol, and corrected for its size", "program": "VASP 6.6.1, with our DFT code for the band gap and the permittivities, and pydefect 0.10.1 for the correction"}, "notes": ["Charges from +1 to −1 were calculated, in a supercell of 48 atoms whose images lie 9.9 Å apart. There, at one mean-value k-point, away from Γ, VASP relaxed ten defect structures with PBEsol, and then, with r²SCAN+rVV10, the best at each charge that the defect held. A relaxation stops, often at its first step in the second functional, once it is predicted to gain under 4 meV more in the first or 8 meV in the second, and that gain is counted. One that runs out of steps may have up to 50 meV left. The size correction (after Kumagai and Oba) uses a static permittivity of 9.5 to 13.9 by axis.", "Only the nearest neighbours are listed, so longer bonds may be left out.", "The remaining notes are on the crystal's structure and ground state.", "A real form can lie above another if it is made at high pressure or temperature. DFT can also misrank two forms, as r²SCAN puts rutile above anatase, and hcp Co above bcc.", "The gap in r²SCAN+rVV10 is typically 20 to 30% too narrow, by our tests."], "caution": "The crystal's structure or ground state is in some doubt; see the notes after the results.", "values": {"host_band_gap_eV": 2.08, "stable_charges": [1, -1], "transition_levels": [{"charges": "+1/-1", "above_valence_band_eV": 1.82, "below_conduction_band_eV": 0.26}]}, "structure": {"cell": {"a": 3.303, "b": 5.757, "c": 4.001}, "sites": [["Sn", "2a", 0, 0.2295, 0], ["O", "2a", 0, 0.8936, 0.2156]], "relaxed_in": "r²SCAN+rVV10", "starting_structure": "a calculated one from the Materials Project"}, "ground_state": {"method": "r²SCAN+rVV10", "program": "our DFT code", "energy_above_hull_meV_per_atom": 130, "magnetic_order": "none"}, "notes_on_the_results": {"notes": ["VASP then ran HSE06 on two of the defect's structures and on the perfect cell, with the atoms held. Those are the states that were stable in r²SCAN or might become so, and the hybrid hasn't tested any other charge. The valence-band top is the perfect cell's highest level, moved by r²SCAN's step from its k-point to the true top, and the gap of 2.1 eV is HSE06's by our DFT code. These values leave out spin–orbit coupling, which narrows the ground state's gap by 0.08 eV.", "As the Fermi level rises through the gap, the defect's charge goes from +1 to −1. (+1/−1) lies 1.82 eV above the valence-band top and 0.26 eV below the conduction-band bottom. It takes more than one electron at once (negative U), and there the charge 0 lies 0.22 eV higher by a hydrogen-like estimate.", "Counting from the valence-band top, the study from r²SCAN+rVV10's energies, in the same gap, has (+1/−1) at 1.75 eV.", "At a charge of +1, it has 3 Sn at 2.28 to 2.34 Å, where O had 3 Sn at 2.12 Å. At a charge of −1, it has 3 Sn at 2.35 Å and 3 O at 2.65 to 2.77 Å, where O had 3 Sn at 2.12 Å (of which 2 Sn are now 3.07 Å away), and lies 1.7 Å off the site.", "At a charge of −1 the extra electrons spread widely from each of the search's usual starting structures that settled in PBEsol, whose conduction band lies too low. So three distorted starting structures were relaxed again at a k-point where that band lies 0.51 eV higher. The lowest structure that kept those electrons localised was relaxed in r²SCAN+rVV10 at the usual k-point, and kept them there too.", "The remaining notes are on the crystal's structure and ground state.", "Another structure of this formula, a measured one (COD 1100021) in space group P4/nmm, lies 91 meV per atom below the crystal."], "on_the_method": {"known_error": "Twenty donors' levels were 0.13 eV from measured ones on average, but the eight deeper than 0.1 eV were 0.3 off and the worst 1.2."}}, "run_times": {"this_property": ["Our DFT code, r²SCAN single point, 2 runs (4 atoms): 3 s (120 k-points) and 7 s (490 k-points) on 4 vCPUs (Intel Xeon 6975P-C).", "Our DFT code, r²SCAN single point with band energies, 3 runs (4 atoms, 120 k-points): from 3 s (bands at 20 k-points) to 8 s (bands at 151 k-points) on 4 vCPUs, summing to 15 s.", "Our DFT code, HSE06 single point with band energies (4 atoms, 120 k-points, bands at 5 k-points): 32 s on 16 vCPUs (AMD EPYC).", "Our DFT code, r²SCAN single point with band energies (4 atoms, 315 k-points, bands at 4 k-points): 5 s on 4 vCPUs (AMD EPYC).", "Our DFT code, r²SCAN DFPT Γ-point phonons, permittivity and Born charges with their ground state (4 atoms, 180 k-points, further k-points of its own for the field's response): 30 s on 4 vCPUs (Intel Xeon 6975P-C).", "pydefect, finite-size charge corrections, 12 runs: 2 to 3 s each on 4 vCPUs (AMD EPYC), summing to 30 s.", "Its runs, timed or not, include those on the perfect crystal, and the semilocal search for the defect's structures."]}}